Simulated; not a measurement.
{"formula": "Ta2O5", "space_group": "C2/c", "property": "point defect", "of": {"defect": "interstitial P"}, "method": {"name": "HSE06 supercell at one k-point, with the atoms relaxed from where r²SCAN left them after a search in PBEsol, and corrected for its size, with r²SCAN's changes of energy in a larger supercell of 168 atoms", "program": "VASP 6.6.1, with our DFT code for the band gap and the permittivities, and pydefect 0.10.1 for the correction", "known_error": "This sort of defect wasn't checked systematically, but donors' levels deeper than 0.1 eV were 0.3 eV from measured ones on average, and anion vacancies' 0.5 eV; those tests had no larger supercell and no relaxation in the hybrid. This method failed a later check on impurities of many sorts, though it would have passed without the cases in Ge. It missed 11 of 52 measured levels, and we allowed at most a fifth. With each missed one put at a band edge, it was off by 17% of the gap on average, and a guess of mid-gap by 24%. That leaves out 54 more, which it hadn't settled or hadn't been run for. Of the 33 in hosts other than Ge it missed 2, and was off by 9%, against that guess's 24%."}, "notes": ["Charges from +5 to −3 were calculated, in a supercell of 70 atoms whose images lie 9.7 Å apart. There, at one mean-value k-point, away from Γ, VASP relaxed 65 defect structures with PBEsol, and then, with r²SCAN, the best at each charge that the defect held. A relaxation stops, often at its first step in the second functional, once it is predicted to gain under 4 meV more in the first or 8 meV in the second, and that gain is counted. One that runs out of steps may have up to 50 meV left. The size correction (after Kumagai and Oba) uses a static permittivity of 20 to 47 by axis.", "Each charge's spin was chosen at a k-point that splits degenerate levels, and in PBEsol unless another came close there, so a higher one may be the true one. Only its likeliest places were calculated, so a lower one may have been missed. Only the nearest neighbours are listed, so longer bonds may be left out.", "In such a compound of Ta, HSE06's gap may be too wide as well as too narrow, and the levels' depths err with it.", "The remaining notes are on the crystal's structure and ground state.", "In a wide-gap oxide of Ti, V, Nb, Ta, Mo or W, the gap in r²SCAN is typically 0 to 15% below the measured edge of absorption, by our tests."], "caution": "Some of these results are doubtful; see the notes after them.", "values": {"host_band_gap_eV": 4.7, "stable_charges": [5, 3, -1], "further_charges_may_be_stable": true, "transition_levels": [{"charges": "+5/+3", "above_valence_band_eV": 3.02, "below_conduction_band_eV": 1.68}, {"charges": "+3/-1", "above_valence_band_eV": 4.05, "below_conduction_band_eV": 0.65}]}, "structure": {"cell": {"a": 12.82, "b": 4.867, "c": 5.534, "beta": 103.83}, "sites": [["Ta", "8f", 0.1403, 0.2463, 0.2653], ["O", "4e", 0, 0.1032, 0.25], ["O", "8f", 0.1103, 0.4452, 0.975], ["O", "8f", 0.2049, 0.0707, 0.6276]], "relaxed_in": "r²SCAN", "starting_structure": "a calculated one from the Open Quantum Materials Database"}, "ground_state": {"method": "r²SCAN", "program": "our DFT code", "energy_above_hull_meV_per_atom": 0, "magnetic_order": "none"}, "notes_on_the_results": {"notes": ["VASP then relaxed the perfect cell and nine of the defect's structures in HSE06, on the same lattice. The perfect cell's atoms moved by up to 0.04 Å, which gained 0.08 eV, and the defect's structures were given the same moves beforehand. The valence-band top is the perfect cell's highest level, moved by r²SCAN's step from its k-point to the true top. The gap of 4.70 eV is HSE06's by our DFT code on r²SCAN's structure, plus the 0.01 eV by which relaxing widened it at the cell's k-point. These values leave out spin–orbit coupling, which narrows the ground state's gap by 0.04 eV.", "With r²SCAN, VASP also relaxed the states that are stable or nearly so in a larger supercell, of 168 atoms whose images lie 12.8 Å apart, and corrected them likewise. That changed their energies by +0.39 eV at +5, +0.19 eV at +4, +0.11 eV at +3, +0.02 eV at +2, +0.05 eV at +1, −0.03 eV at 0, −0.02 eV at −1 and +0.12 eV at −3. HSE06 wasn't run in that cell, and its energies at those charges are given the same changes. A still larger cell might move a level by up to as much again, either way.", "As the Fermi level rises through the gap, the defect's charge goes from +5 to +3, then −1. (+5/+3) lies 3.02 eV above the valence-band top and 1.68 eV below the conduction-band bottom. It takes more than one electron at once (negative U), and there the charge +4 lies 0.66 eV higher. (+3/−1) lies 4.05 eV above the valence-band top and 0.65 eV below the conduction-band bottom. It takes more than one electron at once (negative U), and there the charge +2 lies 0.18 eV higher, +1 lies 0.67 eV higher and 0 lies 0.70 eV higher.", "Counting from the valence-band top, the study from r²SCAN's energies, in HSE06's gap of 4.69 eV on r²SCAN's structure, has (+5/+3) at 2.98 eV; (+3/−1) at 3.94 eV; (−1/−3) unsettled at 4.55 eV.", "At a charge of −1, it has 2 O at 1.90 to 1.94 Å. At a charge of +3, it has 3 O at 1.52 to 1.61 Å, and one Ta atom has moved 1.8 Å away from it. At a charge of +5, it has 6 O at 1.67 to 1.81 Å.", "At a charge of −3 it can rearrange, but the best such structure that was found misses being stable by 0.01 eV where it comes nearest: it has 7 O at 2.39 to 2.90 Å and 4 Ta at 2.44 to 2.73 Å, and one O atom has moved 1.1 Å away from it.", "The defect's own relaxation in HSE06 gained 0.06 eV at +5, 0.08 eV at +4, 0.03 eV at +3, 0.04 eV at +2, 0.04 eV at +1, 0.02 eV at 0, 0.03 eV at −1 and 0.04 eV at −3.", "The following capture's numbers are only for information, and aren't settled, since one of its two states isn't counted as stable. At a charge of +2 the defect can capture a hole from the valence-band top, which frees 4.23 eV. The atoms then move, by 2.6 amu^½ Å in mass-weighted distance, and give 0.94 eV to phonons, so the emission peaks at 3.30 eV. Of that relaxation, 0.37 eV is the correction for the cell's size, mostly for the ions' polarisation beyond it. The motion and its forces are only those within the cell. By the forces that set off that motion, the phonons' mean energy is 71 meV, and so the Huang–Rhys factor is 13. That makes the band 0.61 eV wide at half its height in the cold, and 0.65 eV at 300 K. The two states' parabolas cross 2.9 eV up, which is the classical barrier to capture without light. Any error in HSE06's gap passes into these energies. This capture is at the level (+3/+2), 4.23 eV above the valence-band top and 0.47 eV below the conduction-band bottom. That isn't among the levels above, since the state at a charge of +2 misses being stable by 0.18 eV where it comes nearest. In that state, with one unpaired electron and 64% of the atoms' spin on two Ta, it has 3 O at 1.53 to 1.62 Å, and one Ta atom has moved 1.8 Å away from it.", "At a charge of +5 the correction for the cell's size is 2.1 eV. It takes the charge as a point, and hasn't been tested here at so high a charge, so what rests on that state is less sure than usual.", "These further numbers aren't settled. A state at a charge of −2 isn't counted, since a carrier is held only weakly or loosely, and a distortion that wasn't calculated might trap it. If it is counted, then by HSE06's own states, at +5, +4, +3, +2, +1, 0, −1, −2 and −3, (−1/−2) lies 0.02 eV below the conduction-band bottom. The energy of so spread an electron depends on the cell. At its one k-point, the perfect crystal's lowest empty level lies 0.10 eV above the conduction-band bottom, and the electron gains up to 0.16 eV by exchange with itself.", "The functionals r²SCAN and HSE06 agree that this defect can turn positive (a donor level) or negative (an acceptor level), but not on its charges: in r²SCAN it is stable at a charge of +5, +3, −1 and −3; in HSE06 at +5, +3 and −1. A level counts here however deep it is, and needn't dope the crystal. Further charges may be stable in each. Of the levels that can be compared, (+3/−1) differs most: r²SCAN and HSE06 put it 84% and 86% of the way up their gaps, and differ by 2% of the gap. These results aren't independent: the hybrid starts from r²SCAN's structures and spins and tries no other charge, and r²SCAN takes HSE06's band edges. The defect wasn't calculated in DD-RSH-CAM.", "Across a series of dopants between the atoms in this crystal, r²SCAN, HSE06 and DD-RSH-CAM mostly agree on the trend of the levels that all three give as values. Among 7 dopants, 13 pairs of those levels have the same charges and lie at least 5% of the gap apart in some functional, and all three put 11 of these pairs in the same order. That leaves out any level that one of them doesn't settle, on which they may agree less. On whether a dopant can turn positive, negative, both or neither anywhere in the gap, they agree for 6 of the 6 whose stable charges all three give."]}, "run_times": {"this_property": ["Our DFT code, r²SCAN single point (14 atoms, 60 k-points): 4 s on 4 vCPUs (AMD EPYC).", "Our DFT code, HSE06 single point with band energies (14 atoms, 36 k-points, bands at 7 k-points): 61 s on 16 vCPUs (AMD EPYC).", "Our DFT code, r²SCAN single point with band energies (14 atoms, 120 k-points, bands at 4 k-points): 8 s on 4 vCPUs (AMD EPYC).", "Our DFT code, r²SCAN DFPT Γ-point phonons, permittivity and Born charges with their ground state (14 atoms, 60 k-points, further k-points of its own for the field's response): 23 s on 16 vCPUs (AMD EPYC).", "pydefect, finite-size charge corrections, 91 runs: 2 to 5 s each on 4 vCPUs, summing to 3.6 min.", "Its runs, timed or not, include those on the perfect crystal, and the semilocal search for the defect's structures."]}}